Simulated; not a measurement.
{"formula": "Li3TaO4", "space_group": "C2/c", "property": "electronic permittivity and Born charges", "method": {"name": "HSE06 perturbation theory, with the ions held, on the structure from r²SCAN", "program": "dft", "known_error": "In our tests of HSE06 on 19 crystals without moments, the electronic permittivity was typically 2% from the measured one, and at worst 35% too low."}, "notes": ["The indices and the reflectance, at normal incidence, hold well below the gap and above the vibrations, and the polarisability is by Clausius and Mossotti's relation. A single permittivity is a mean over directions, and the single index and the reflectance follow from the mean electronic permittivity. The principal indices are listed lowest first, and the birefringence is their spread.", "Tensors have x along a and y in the plane of a and b, and a Born tensor is that of the atom at its site's listed position, with a row for each direction of the field. An element's sites are numbered in the structure's order.", "The structure's stability wasn't tested in HSE06.", "The values leave out spin–orbit coupling.", "The remaining notes are on the crystal's structure and ground state.", "In a wide-gap oxide of Ti, V, Nb, Ta, Mo or W, the gap in r²SCAN is typically 0 to 15% below the measured edge of absorption, by our tests."], "structure": {"cell": {"a": 8.481, "b": 8.495, "c": 9.28, "beta": 117.08}, "sites": [["Li", "8f", 0.0411, 0.1021, 0.1251], ["Li", "8f", 0.1809, 0.3767, 0.3636], ["Li", "8f", 0.1868, 0.1186, 0.8863], ["Ta", "8f", 0.0796, 0.3583, 0.6248], ["O", "8f", 0.0578, 0.3905, 0.1126], ["O", "8f", 0.0605, 0.1373, 0.6178], ["O", "8f", 0.1657, 0.3761, 0.8625], ["O", "8f", 0.1956, 0.1249, 0.3678]], "relaxed_in": "r²SCAN", "starting_structure": "a measured one from the Crystallography Open Database"}, "values": {"electronic_permittivity": 3.44, "refractive_index": 1.85, "principal_refractive_indices": [1.809, 1.849, 1.904], "birefringence": 0.094, "reflectance_below_the_gap": 0.09, "electronic_polarisability_Å3_per_formula_unit": 7.97, "electronic_permittivity_tensor": [[3.44, 0, -0.18], [0, 3.42, 0], [-0.18, 0, 3.46]], "born_charges_e": [{"site": "Li1", "mean": 1.27, "tensor": [[1.34, -0.01, 0.22], [0, 1.35, -0.24], [0.12, -0.1, 1.11]]}, {"site": "Li2", "mean": 1.08, "tensor": [[1.03, -0.3, -0.17], [-0.31, 1.05, -0.07], [-0.14, -0.15, 1.15]]}, {"site": "Li3", "mean": 1.1, "tensor": [[1.08, -0.3, 0.09], [-0.3, 1.07, -0.23], [0.16, -0.15, 1.15]]}, {"site": "Ta", "mean": 5.2, "tensor": [[5.15, 0.06, -0.74], [0.15, 5.08, -0.55], [-0.83, -0.87, 5.35]]}, {"site": "O1", "mean": -2.24, "tensor": [[-1.34, 0.06, 0.01], [-0.03, -2.44, -0.43], [-0.02, -0.62, -2.95]]}, {"site": "O2", "mean": -2.07, "tensor": [[-1.53, 0, 0.03], [-0.09, -3.25, -0.14], [0.01, 0.08, -1.44]]}, {"site": "O3", "mean": -2.24, "tensor": [[-2.45, 0.03, 0.61], [0.07, -1.34, 0], [0.63, -0.08, -2.94]]}, {"site": "O4", "mean": -2.09, "tensor": [[-3.29, -0.11, -0.05], [-0.03, -1.53, -0.06], [0.08, 0.13, -1.44]]}]}, "ground_state": {"method": "r²SCAN", "program": "dft", "energy_above_hull_meV_per_atom": 0, "magnetic_order": "none"}, "run_times": {"this_property": ["HSE06 single point (32 atoms, 9 k-points): 56 s on 16 vCPUs (Intel Xeon).", "HSE06 DFPT permittivity and Born charges with their ground state (32 atoms, 9 k-points): 5.5 min on 16 vCPUs (AMD EPYC).", "Together these used 1.7 vCPU-hours."]}}